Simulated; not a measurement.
{"formula": "GaTa4Te6Se2", "space_group": "Imm2", "property": "electric field gradients and quadrupole couplings", "method": {"name": "r²SCAN+rVV10", "program": "dft", "known_error": "In our tests on 74 crystals, none a known magnet or with a U, 83 quadrupole couplings lay typically 10% from the measured ones, but small ones can be far off, and in four salts with nearly degenerate d orbitals Fe's Mössbauer splittings were mostly 1.6 to 3 times too large."}, "notes": ["The gradients are for atoms at rest. Vzz is the tensor's principal value of largest size. A coupling is the size of eQVzz/h, for the isotope's tabulated quadrupole moment Q (Stone, IAEA, INDC(NDS)-0833, 2021). A site's number counts its element's sites in the structure's order.", "Spin–orbit coupling is left out, which can move the gradients at and beside Ta and Te. In our tests it moved some heavy elements' by next to nothing, and Bi's in Bi₂Se₃ by over half.", "The gradients are those of the magnetic state, whose order, uneven filling of the orbitals or slight distortion can give a site a gradient or an asymmetry that the structure's symmetry forbids. Where it makes a site's atoms differ, the largest is given. An NQR line leaves out the hyperfine field of that order, which would split it.", "The remaining notes are on the crystal's structure and ground state.", "r²SCAN+rVV10 can choose the wrong magnetic order, or give one to a crystal that really has none."], "caution": "Some of these results are doubtful; see the notes after them.", "values": {"sites": {"Ga": {"Vzz_1e21_V_per_m2": -1.73, "asymmetry": 0.51, "Vzz_axis": "along b", "isotope": "69Ga", "quadrupole_coupling_size_MHz": 7.16, "highest_NQR_line_MHz": 3.73}, "Ta1": {"Vzz_1e21_V_per_m2": 5.77, "asymmetry": 0.78, "isotope": "181Ta", "quadrupole_coupling_size_MHz": 442, "highest_NQR_line_MHz": 88.6}, "Ta2": {"Vzz_1e21_V_per_m2": -11.3, "asymmetry": 0.33, "isotope": "181Ta", "quadrupole_coupling_size_MHz": 864, "highest_NQR_line_MHz": 183}, "Te1": {"Vzz_1e21_V_per_m2": 20.5, "asymmetry": 0.07}, "Te2": {"Vzz_1e21_V_per_m2": -1.59, "asymmetry": 0.89}, "Te3": {"Vzz_1e21_V_per_m2": 25.3, "asymmetry": 0.09}, "Se": {"Vzz_1e21_V_per_m2": -2.39, "asymmetry": 0.14}}}, "structure": {"cell": {"a": 7.722, "b": 7.903, "c": 10.95}, "sites": [["Ga", "2a", 0, 0, 0], ["Ta", "4c", 0.1861, 0, 0.4151], ["Ta", "4d", 0, 0.2105, 0.6064], ["Te", "4c", 0.2664, 0, 0.1462], ["Te", "4c", 0.2688, 0, 0.6584], ["Te", "4d", 0, 0.2794, 0.8752], ["Se", "4d", 0, 0.2629, 0.3806]], "relaxed_in": "r²SCAN+rVV10", "starting_structure": "a calculated one from the Materials Project"}, "ground_state": {"method": "r²SCAN+rVV10", "program": "dft", "energy_above_hull_meV_per_atom": 0, "magnetic_order": "ferromagnetic", "kind_of_order_is_decided_in_this_method": false}, "notes_on_the_results": {"notes": ["By Löwdin's projections, Ga's p orbital along the axis of Vzz holds 0.67 electrons, and the two across it 0.64 each on average. These counts move charge from anions to cations, so they compare only between sites with like neighbours, and to about 0.03 electron. In our tests an imbalance of under 0.2 electron followed the gradient poorly.", "Where the asymmetry is near 1, Vzz's sign and axis say little.", "The remaining notes are on the crystal's structure and ground state.", "The magnetic order is undecided, since the lowest states are too close to rank with confidence.", "The gap depends on the order: in r²SCAN+rVV10 and on the same k-points, another state, with opposed spins and no net moment, has a gap that is 0.10 eV wider.", "In r²SCAN+rVV10, a gap as narrow as this crystal's is often half the real one, or less."]}, "run_times": {"this_property": ["r²SCAN+rVV10 single point with electric field gradients (13 atoms, 128 k-points, spin-polarised): 49 s on 16 vCPUs (AMD EPYC).", "r²SCAN+rVV10 single point (13 atoms, 128 k-points, spin-polarised): 55 s on 16 vCPUs (AMD EPYC).", "Together these used 28 vCPU-minutes."]}}